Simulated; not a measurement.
{"formula": "Ti5PdPt4", "space_group": "P4/mmm", "property": "orbital make-up of the electronic states", "method": {"name": "r²SCAN, with Löwdin's projections of the states", "program": "our DFT code", "known_error": "In our tests on 61 crystals, our DFT code and VASP agreed within 0.05 eV on a centre and 1 point on a share nine times in ten, but another choice of orbitals often changes a share by 10 to 60% of itself, and typically moves a centre by 0.1 eV, or by 0.3 for an early metal's d and 0.7 for a metal's p."}, "notes": ["Our DFT code projects the states on free atoms' orbitals, made orthogonal by Löwdin's method, and our own script averages over energy, so counts and shares are approximate.", "A shell's centre is the mean energy of the middle 80% of its filled states, over all its element's atoms, and its marks are the means around their 10% and 90% points. Its count includes its share of the bonds, so a formally empty shell has one too.", "Energies are from the Fermi level, and states are counted down to −12 eV, or −17 for Ti 3d. A shell may have gaps between its marks, so its centre is a mean and needn't be a level. Weight in a distant band can pull a mark far out, and the centre too.", "Densities of states are of both spins, and are converged to about 5%, except beside narrow peaks and in dips. Those at the Fermi level are averaged over about 0.1 eV, so beside a steep edge they take in its tail.", "The rest of the states lies in shells that aren't named, such as most elements' outer s, or in no orbital, as between the atoms. Most metals' empty p shells aren't projected on, so their neighbours' counts and shares take in part of that weight.", "These states are calculated without spin–orbit coupling, which would split Pt 5d.", "The remaining notes are on the crystal's structure and ground state.", "r²SCAN can give a metal moments that are too large, or that the real one lacks, and can choose the wrong order."], "caution": "The crystal's structure or ground state is in some doubt; see the notes after the results.", "values": {"filled_shells": {"Ti 3d": {"electrons_per_atom": 2.8, "centre_eV": -2.09, "lower_mark_eV": -5.3, "upper_mark_eV": -0.3}, "Pd 4d": {"electrons_per_atom": 9.2, "centre_eV": -3.79, "lower_mark_eV": -5.0, "upper_mark_eV": -2.3}, "Pt 5d": {"electrons_per_atom": 8.9, "centre_eV": -4.21, "lower_mark_eV": -5.8, "upper_mark_eV": -2.3}}, "states_at_the_fermi_level_per_eV_per_atom": 0.62, "mean_states_per_eV_per_atom_in_ranges_from_the_fermi_level": {"−1.5 to 0 eV": 0.76, "−0.3 to 0 eV": 0.66, "0 to 0.3 eV": 0.63, "0 to 1.5 eV": 1.02}, "shares_at_the_fermi_level_percent": {"Ti 3d": 70, "Pt 5d": 15, "Pd 4d": 3, "the rest": 12}, "states_at_the_fermi_level_per_eV_per_atom_of_its_element": {"Ti 3d": 0.87, "Pd 4d": 0.21, "Pt 5d": 0.22}}, "structure": {"cell": {"a": 2.819, "c": 19.363}, "sites": [["Ti", "1a", 0, 0, 0], ["Ti", "2g", 0, 0, 0.2001], ["Ti", "2g", 0, 0, 0.3994], ["Pd", "1d", 0.5, 0.5, 0.5], ["Pt", "2h", 0.5, 0.5, 0.0998], ["Pt", "2h", 0.5, 0.5, 0.3004]], "relaxed_in": "r²SCAN", "starting_structure": "a calculated one from the Alexandria database"}, "ground_state": {"method": "r²SCAN", "program": "our DFT code", "energy_above_hull_meV_per_atom": 22, "magnetic_order": "antiferromagnetic", "kind_of_order_is_decided_in_this_method": false}, "notes_on_the_results": {"notes": ["Within 1.5 eV of the Fermi level the density of states, per eV and atom and averaged over about 0.1 eV, is highest (1.58) at +1.10 eV. Within 1.5 eV of the Fermi level it is lowest (0.56) at the lower end of that range.", "The remaining notes are on the crystal's structure and ground state.", "The magnetic order is undecided, since the lowest states are too close to rank with confidence."]}, "run_times": {"this_property": ["Our DFT code, r²SCAN single point with density of states (20 atoms, 507 k-points, 1,587-point k-mesh for the density of states, spin-polarised): 88 s on 16 vCPUs (AMD EPYC)."]}}